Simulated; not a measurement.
{"formula": "CoSi3P3", "space_group": "P2_1", "property": "dielectric response", "method": {"name": "r²SCAN perturbation theory, at 0 K", "program": "dft", "known_error": "In our tests against measurements, in r²SCAN, electronic permittivities over 5, in transition metals' compounds, were typically 16% too high (12 crystals), and static ones under 20 in those compounds were 13% off (10, mostly measured at room temperature)."}, "notes": ["In our tests on crystals that have gaps under 1.5 eV and no Pb or Bi, the electronic permittivity was up to 40% off.", "The indices and the reflectance, at normal incidence, hold well below the gap and above the vibrations, and the polarisability is by Clausius and Mossotti's relation. A single permittivity is a mean over directions, and the single index and the reflectance follow from the mean electronic permittivity. The principal indices are listed lowest first, and the birefringence is their spread.", "Tensors have x along a and y in the plane of a and b, and a Born tensor is that of the atom at its site's listed position, with a row for each direction of the field. An element's sites are numbered in the structure's order.", "The listed frequencies are harmonic, at Γ and transverse, with each degenerate set given once. Stability away from Γ wasn't calculated.", "The static permittivity is for a cell that keeps its shape, so it leaves out any part from a piezoelectric strain.", "The remaining notes are on the crystal's structure and ground state.", "The gap in r²SCAN is typically 20 to 30% too narrow, by our tests."], "caution": "Some of these results are doubtful; see the notes after them.", "values": {"static_permittivity": 19.6, "electronic_permittivity": 16.3, "ionic_permittivity": 3.27, "refractive_index": 4.04, "principal_refractive_indices": [3.984, 4.036, 4.095], "birefringence": 0.111, "reflectance_below_the_gap": 0.364, "electronic_polarisability_Å3_per_formula_unit": 21.4, "static_permittivity_tensor": [[19.3, 0, -0.1], [0, 19.7, 0], [-0.1, 0, 19.6]], "electronic_permittivity_tensor": [[16.3, 0, -0.1], [0, 15.9, 0], [-0.1, 0, 16.8]], "born_charges_e": [{"site": "Co1", "mean": -4.54, "tensor": [[-4.62, 0.09, 0.59], [0.43, -4.93, -0.01], [0.51, 0.28, -4.07]]}, {"site": "Co2", "mean": -4.61, "tensor": [[-4.69, 0.39, -0.61], [0.33, -4.95, -0.08], [-0.49, -0.23, -4.2]]}, {"site": "Si1", "mean": 1.49, "tensor": [[1.47, -0.02, 0.42], [-0.24, 1.37, -0.01], [0.2, 0.02, 1.64]]}, {"site": "Si2", "mean": 2.49, "tensor": [[2.43, 0.32, -0.48], [0.56, 2.6, -0.25], [-0.25, -0.44, 2.45]]}, {"site": "Si3", "mean": 2.1, "tensor": [[2.24, -0.36, -0.06], [0.02, 2.16, -0.4], [0.07, -0.13, 1.9]]}, {"site": "Si4", "mean": 2.33, "tensor": [[2.36, 0.03, 0.37], [0.02, 2.66, -0.04], [0.1, -0.02, 1.99]]}, {"site": "Si5", "mean": 2.16, "tensor": [[1.86, -0.29, -0.12], [-0.01, 2.11, 0.19], [0.06, 0.16, 2.52]]}, {"site": "Si6", "mean": 1.9, "tensor": [[1.81, 0.19, -0.17], [-0.05, 2.05, 0.36], [-0.06, 0.08, 1.86]]}, {"site": "P1", "mean": -0.64, "tensor": [[-0.74, 0.26, 0.15], [0.1, -0.18, -0.14], [-0.01, -0.15, -1.01]]}, {"site": "P2", "mean": -0.33, "tensor": [[0.08, -0.63, 0], [-0.4, -0.35, 0.12], [0.04, 0.03, -0.72]]}, {"site": "P3", "mean": -0.52, "tensor": [[-0.79, 0.1, -0.33], [0.17, -0.67, -0.25], [-0.4, -0.34, -0.12]]}, {"site": "P4", "mean": -0.54, "tensor": [[-0.02, 0.32, -0.11], [0.47, -0.73, 0.06], [-0.25, 0, -0.85]]}, {"site": "P5", "mean": 0.38, "tensor": [[0.17, 0.14, 0.49], [0.29, 0.58, 0], [0.64, 0.04, 0.38]]}, {"site": "P6", "mean": -1.68, "tensor": [[-1.56, -0.05, -0.14], [0.03, -1.72, 0.19], [-0.17, 0.21, -1.75]]}], "infrared_active_frequencies_cm-1": [118, 122, 131, 133, 158, 159, 162, 187, 190, 192, 198, 203, 204, 208, 211, 216, 229, 233, 234, 239, 239, 245, 246, 247, 253, 261, 272, 273, 273, 278, 281, 286, 299, 300, 305, 309, 315, 325, 329, 337, 339, 342, 348, 348, 354, 358, 362, 371, 371, 391, 398, 399, 406, 409, 411, 419, 426, 427, 431, 437, 437, 439, 442, 445, 446, 450, 456, 459, 460, 462, 470, 470, 471, 480, 485, 488, 501, 504, 508, 510, 517], "permittivity_that_each_adds": [0.0, 0.01, 0.0, 0.03, 0.01, 0.01, 0.02, 0.04, 0.0, 0.01, 0.01, 0.01, 0.02, 0.03, 0.05, 0.01, 0.02, 0.02, 0.03, 0.0, 0.06, 0.02, 0.04, 0.01, 0.0, 0.02, 0.1, 0.0, 0.13, 0.19, 0.0, 0.01, 0.03, 0.02, 0.12, 0.01, 0.01, 0.08, 0.18, 0.03, 0.01, 0.16, 0.08, 0.05, 0.18, 0.21, 0.02, 0.01, 0.1, 0.01, 0.04, 0.01, 0.0, 0.03, 0.05, 0.03, 0.0, 0.01, 0.08, 0.06, 0.08, 0.02, 0.0, 0.06, 0.06, 0.01, 0.01, 0.0, 0.02, 0.01, 0.02, 0.02, 0.18, 0.0, 0.02, 0.03, 0.05, 0.0, 0.1, 0.0, 0.04], "other_optical_frequencies_cm-1": [], "highest_polar_longitudinal_frequency_cm-1": 521}, "structure": {"cell": {"a": 5.903, "b": 5.712, "c": 12.747, "beta": 90.1}, "sites": [["Co", "2a", 0.0078, 0, 0.3784], ["Co", "2a", 0.4811, 0.0689, 0.8852], ["Si", "2a", 0.0634, 0.5364, 0.9276], ["Si", "2a", 0.0792, 0.369, 0.4542], ["Si", "2a", 0.1734, 0.5051, 0.1805], ["Si", "2a", 0.3613, 0.9503, 0.4272], ["Si", "2a", 0.3723, 0.9707, 0.7227], ["Si", "2a", 0.473, 0.9375, 0.1717], ["P", "2a", 0.0252, 0.1264, 0.6739], ["P", "2a", 0.124, 0.1423, 0.9264], ["P", "2a", 0.1315, 0.1107, 0.2196], ["P", "2a", 0.3463, 0.5778, 0.6797], ["P", "2a", 0.4134, 0.6973, 0.9506], ["P", "2a", 0.4391, 0.5527, 0.4277]], "relaxed_in": "r²SCAN", "starting_structure": "a calculated one from the Materials Project"}, "ground_state": {"method": "r²SCAN", "program": "dft", "energy_above_hull_meV_per_atom": 0, "magnetic_order": "none"}, "notes_on_the_results": {"notes": ["The k-mesh may be coarse for the vibrations. It wasn't refined further, since a small error in their forces would change the static permittivity by under 4%.", "Of the 3.27 that the ions add to the mean permittivity, 0.21 comes from the vibration at 358 cm⁻¹ (kinetic energy 51% P, 27% Co and 22% Si). The lowest vibration that adds 0.1 or more is at 273 cm⁻¹ (34% P, 34% Si and 31% Co), and adds 0.13. The polar vibrations' mean frequency, weighted by what each adds and taken over inverse squares, is 324 cm⁻¹. That leaves out those under 187 cm⁻¹, which together add only 0.07.", "The lowest optical vibration's kinetic energy is 43% P, 41% Si and 16% Co, and the highest one's 53% Si and 46% P."]}, "run_times": {"this_property": ["r²SCAN DFPT Γ-point phonons, permittivity and Born charges with their ground state (28 atoms, 40 k-points, 168-point k-mesh for the density and further k-points of its own for the field's response): 3.7 min on 16 vCPUs (AMD EPYC)."]}}